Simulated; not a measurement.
{"formula": "LiCu2P2", "space_group": "I4/mmm", "property": "phonon-limited electrical resistivity", "method": {"name": "Harmonic phonons and their coupling to the electrons by linear response in r²SCAN, without spin–orbit coupling, and then the Boltzmann equation, whose result our own script scales to the converged plasma energy", "program": "dft", "known_error": "In our tests it gave 0.35 to 1.6 times the measured resistivities of 37 compounds, and typically 0.85 times."}, "notes": ["The mesh of phonons stands for a supercell 12 Å wide. The electrons' smearing of 0.4 eV, with which the phonons were calculated, can hide a weak charge-density wave. For the sums over the Fermi surface, the phonons and their coupling were interpolated onto a much denser mesh.", "The resistivity that is given without an axis is the inverse of the conductivity's mean over directions, the mean free path is a mean too, and the plasma energy a root mean square.", "In our tests on 20 superconductors, λ in r²SCAN was typically 1.5 times the value inferred from experiment."], "caution": "Some of these results are doubtful; see the notes after them.", "values": {"resistivity_300K_microohm_cm": 10, "resistivity_by_axis_300K_microohm_cm": {"a": 11, "c": 8.5}, "resistivity_rise_300K_percent_per_K": 0.38, "resistivity_77K_microohm_cm": 1.4, "resistivity_of_8nm_wire_along_best_of_three_axes_300K_microohm_cm": 27, "current_weighted_mean_free_path_300K_nm": 18, "drude_lifetime_300K_fs": 20, "electronic_thermal_conductivity_by_wiedemann_franz_300K_W_per_m_K": 73, "plasma_energy_eV": 4.9, "plasma_energy_by_axis_eV": {"a": 4.8, "c": 5.0}, "root_mean_square_fermi_speed_1e6_m_per_s": 0.84, "states_of_both_spins_at_fermi_level_per_eV_per_atom": 0.18, "electron_phonon_coupling_lambda": 0.22, "transport_electron_phonon_coupling": 0.22, "phonon_energy_below_which_half_of_the_transport_coupling_lies_meV": 18, "phonon_energy_below_which_half_of_the_resistivity_at_77K_lies_meV": 14}, "structure": {"cell": {"a": 3.859, "c": 9.491}, "sites": [["Li", "2a", 0, 0, 0], ["Cu", "4d", 0, 0.5, 0.25], ["P", "4e", 0, 0, 0.3871]], "relaxed_in": "r²SCAN", "starting_structure": "a measured one from the Crystallography Open Database"}, "ground_state": {"method": "r²SCAN", "program": "dft", "energy_above_hull_meV_per_atom": 0, "magnetic_order": "none"}, "notes_on_the_results": {"notes": ["In μΩ cm, the resistivity is 1207 times the transport coupling, λ_tr, over the square of the plasma energy in eV, times 0.92 for how fully 300 K excites the phonons, and times 0.97 for the rest: the current favours the states that scatter least, and the bands change within kT of the Fermi level. The rise with temperature and the value at 77 K are by Ziman's formula, which at 77 K lay 10 to 80% above the full Boltzmann equation in our tests.", "The wire is a square one along c, the best of three directions at right angles, whose walls scatter every electron diffusely. Wires in other directions may differ: in our two tests on cubic metals, they gave up to 7% more in NiAl, and about twice as much in ReO₃.", "The mean free path isn't scaled to the converged plasma energy, and its convergence with the mesh for the Fermi surface wasn't checked. With an eighth of the points on the mesh for the Fermi surface, the resistivity comes out within 1%, and the wire's differs by under 1%. The full mesh's density of states is within 3% of the converged one. The phonons' own mesh wasn't refined. The phonons were calculated directly at none of the wavevectors that would double the primitive cell, so an instability there could be missed."]}, "run_times": {"this_property": ["r²SCAN single point (5 atoms, 147 k-points): 4 s on 4 vCPUs (AMD EPYC).", "r²SCAN relaxation (5 atoms, 512 k-points, 5 steps): 7 s on 4 vCPUs (AMD EPYC).", "r²SCAN relaxation (5 atoms, 1,600 k-points, 5 steps): 8 s on 16 vCPUs (AMD EPYC).", "r²SCAN DFPT electron–phonon coupling with its ground state, Boltzmann resistivity and Eliashberg equations (5 atoms, 9×9×9 k-mesh, 3×3×3 q-mesh, 22×22×22 fine k- and q-mesh): 12 min on 60 vCPUs (Intel Xeon).", "Together these used 12 vCPU-hours."]}}